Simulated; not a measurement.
{"formula": "SbAsS3", "space_group": "Pnma", "property": "surface energy and band edges", "of": {"face": "(1 0 2)", "terminations": ["Sb, with S at 0.18 Å, AsS3 (out of As2S3) at 0.39 Å, S at 1.03 Å, Sb at 2.02 Å, As2S2 (out of As2S3) at 2.41 Å and S at 2.59 Å beneath it as cut", "S (out of As2S3), with S at 0.59 Å, Sb at 1.59 Å, As (out of As2S3) at 1.98 Å and 2 S at 3.48 Å beneath it as cut"]}, "method": {"name": "r²SCAN+rVV10 on a slab, with HSE06 for the band edges that are marked so", "program": "dft", "known_error": "We haven't tested such a face's values against measurement."}, "notes": ["Layers, chains or molecules can stay where the learned potential left them, with forces under the limit, so the outer atoms' moves are unsure.", "The cut isn't flat, but goes round some atoms.", "The cut breaks only long contacts, 4.3 Sb–S (3.20 Å) per nm², for the two new faces together.", "The slab's two sides differ, so its energy and stress are their means, and any pair of numbers is in the order of the terminations.", "The slab is bare and stoichiometric. A learned potential (PET-OMat) chose its cut and starting positions, from which r²SCAN+rVV10 relaxed it, with its middle held. A reconstruction may have been missed.", "The values leave out spin–orbit coupling.", "The remaining notes are on the crystal's structure and ground state.", "The gap in r²SCAN+rVV10 is typically 20 to 30% too narrow, by our tests."], "structure": {"cell": {"a": 11.289, "b": 3.71, "c": 11.301}, "sites": [["Sb", "4c", 0.175, 0.25, 0.025], ["As", "4c", 0.0451, 0.25, 0.6256], ["S", "4c", 0.1185, 0.25, 0.4399], ["S", "4c", 0.3207, 0.25, 0.196], ["S", "4c", 0.4353, 0.25, 0.6268]], "relaxed_in": "r²SCAN+rVV10", "starting_structure": "a calculated one from the Alexandria database", "slab": {"atoms": 80, "thickness_A": 20.2, "surface_cell": {"a": 3.71, "b": 25.25, "gamma": 90.0}}}, "values": {"mean_surface_energy_J_per_m2": 0.25, "ionisation_energy_eV": null, "electron_affinity_eV": null, "mean_tensile_surface_stress_averaged_over_directions_N_per_m": 0.0, "outer_atoms_move_out_from_slab_middle_A": [{"Sb": -0.09}, {"S": -0.66}]}, "ground_state": {"method": "r²SCAN+rVV10", "program": "dft", "energy_above_hull_meV_per_atom": 36, "magnetic_order": "none"}, "notes_on_the_results": {"notes": ["Once relaxed, the slab seems to have an electric field inside, which tilts its levels from one face to the other. So its levels are unreliable, and aren't given as values.", "Another cut of this face gives 0.25 J/m²."]}, "run_times": {"this_property": ["The learned potential PET-OMat, first guess at the structure, which DFT may not use (20 atoms): 8 s on 4 vCPUs (Intel Xeon).", "The learned potential PET-OMat, screening and relaxations of candidate slabs, 4 runs: from 1.9 min (at most 128 atoms, 1 face) to 7.2 min (at most 128 atoms, 12 faces) on 16 vCPUs, summing to 15 min.", "r²SCAN+rVV10 relaxation in a fixed cell, 2 runs (10 k-points, cell with vacuum): 94 s (40 atoms, 9 steps) and 98 s (20 atoms, 8 steps) on 4 vCPUs.", "r²SCAN+rVV10 single point, 5 runs: from 12 s (20 atoms, 30 k-points) to 92 s (40 atoms, 12 k-points, cell with vacuum) on 4 vCPUs (Intel Xeon), summing to 3.2 min.", "r²SCAN+rVV10 relaxation in a fixed cell, 6 runs (cell with vacuum): from 25 s (40 atoms, 10 k-points, 7 steps) to 1.9 min (80 atoms, 5 k-points, 7 steps) on 16 vCPUs (AMD EPYC), summing to 5.9 min.", "r²SCAN+rVV10 single point, 10 runs (cell with vacuum): from 11 s (40 atoms, 4 k-points) to 51 s (80 atoms, 6 k-points) on 16 vCPUs (AMD EPYC), summing to 5.0 min.", "r²SCAN+rVV10 single point (20 atoms, 8 k-points, cell with vacuum): 19 s on 4 vCPUs (AMD EPYC).", "r²SCAN+rVV10 single point with band energies, 4 runs (cell with vacuum): from 34 s (40 atoms, 12 k-points, bands at 21 k-points) to 2.2 min (80 atoms, 6 k-points, bands at 15 k-points) on 16 vCPUs (AMD EPYC), summing to 5.0 min.", "r²SCAN+rVV10 single point with band energies, 2 runs (20 atoms, bands at 1 k-point): 19 s (24 k-points) and 20 s (32 k-points) on 4 vCPUs (AMD EPYC).", "HSE06 single point with band energies (20 atoms, 32 k-points, bands at 4 k-points): 33 s on 32 vCPUs (AMD EPYC).", "HSE06 single point, 4 runs (cell with vacuum): from 46 s (20 atoms, 8 k-points) to 3.5 min (60 atoms, 4 k-points) on 16 vCPUs (AMD EPYC), summing to 8.3 min.", "Together these used 11 vCPU-hours.", "These runs were for 4 cuts of its faces together."]}}